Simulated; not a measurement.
{"series": "Binding of L, with a charge of −1, to give Mg(II) with 1 × L, at a net charge of +1", "what_changes": "the ligand L", "about": "These values are gathered from the members' own records, and the series may have further members that aren't given here. A pair of members is compared in the methods that have both. The methods disagree on it if two put it in opposite orders, each by more than any stated margin, and it's otherwise too close to tell if one is within that margin. Signs are counted likewise. A percentage is null where the mean size is within the margin. Agreement between methods doesn't show that they're right.", "quantities": [{"quantity": "log₁₀ K of binding, with 12 outer waters", "methods_and_checks": ["Single points in def2-TZVPD and SMD water, with any CCSD(T) in a local approximation (DLPNO) and near its basis limit, on B3LYP-D4's structures and vibrations of the lowest forms that a learned potential proposed, at 25 °C. Any CCSD(T) has ωB97M-V's outer waters. All methods share their arrangements, which scatter by about 6 kJ/mol a solute, so small differences between members may be chance. Against 553 binding constants that were measured, or follow from measured constants, ωB97M-V's values with 12 outer waters were 2.5 powers of ten off on average (50% of their mean size), with a mean error of +1.8. The other methods' average misses were: PBE0-D3(BJ) 3.3, r²SCAN-D4 2.9, CCSD(T) 2.5 (on 131). Between like-charged cases that differ only in the ion or the ligand, the 2741 changes were off by 67% of their measured mean size, and 92% of the 1754 of a power of ten or more had the right sign. Within one oxidation state, the 2708 changes were off by 67% of their measured mean size, and 92% of the 1736 of a power of ten or more had the right sign. The check of ωB97M-V, whose marks were 2 powers of ten, 50% and 85%, was missed."], "members": [{"member": "acetate, as C₂H₃O₂⁻", "note": "[Mg(H₂O)₆]²⁺ + C₂H₃O₂⁻ ⇌ [Mg(C₂H₃O₂)(H₂O)₅]⁺ + H₂O.", "ωB97M-V": 2.4, "PBE0-D3(BJ)": 2.3, "r²SCAN-D4": 2.0}, {"member": "acetylacetonate, as C₅H₇O₂⁻", "note": "[Mg(H₂O)₆]²⁺ + C₅H₇O₂⁻ ⇌ [Mg(C₅H₇O₂)(H₂O)₄]⁺ + 2 H₂O.", "ωB97M-V": 8.6, "PBE0-D3(BJ)": 9.5, "r²SCAN-D4": 8.8}, {"member": "bromide, as Br⁻", "note": "[Mg(H₂O)₆]²⁺ + Br⁻ ⇌ [MgBr(H₂O)₅]⁺ + H₂O.", "ωB97M-V": -2.6, "PBE0-D3(BJ)": -2.6, "r²SCAN-D4": -3.5}, {"member": "chloride, as Cl⁻", "note": "[Mg(H₂O)₆]²⁺ + Cl⁻ ⇌ [MgCl(H₂O)₅]⁺ + H₂O.", "ωB97M-V": -1.8, "PBE0-D3(BJ)": -2.2, "r²SCAN-D4": -2.7}, {"member": "fluoride, as F⁻", "note": "[Mg(H₂O)₆]²⁺ + F⁻ ⇌ [MgF(H₂O)₅]⁺ + H₂O.", "ωB97M-V": 3.6, "PBE0-D3(BJ)": 2.9, "r²SCAN-D4": 3.5}, {"member": "glycinate, as C₂H₄NO₂⁻", "note": "[Mg(H₂O)₆]²⁺ + C₂H₄NO₂⁻ ⇌ [Mg(C₂H₄NO₂)(H₂O)₄]⁺ + 2 H₂O.", "ωB97M-V": 5.4, "PBE0-D3(BJ)": 6.2, "r²SCAN-D4": 4.7}, {"member": "nitrate, as NO₃⁻", "note": "[Mg(H₂O)₆]²⁺ + NO₃⁻ ⇌ [Mg(NO₃)(H₂O)₅]⁺ + H₂O.", "ωB97M-V": 0.0, "PBE0-D3(BJ)": 0.3, "r²SCAN-D4": -0.1}, {"member": "peroxide, as HO₂⁻", "note": "[Mg(H₂O)₆]²⁺ + HO₂⁻ ⇌ [Mg(HO₂)(H₂O)₅]⁺ + H₂O.", "ωB97M-V": 3.3, "PBE0-D3(BJ)": 3.2, "r²SCAN-D4": 2.7}, {"member": "phosphate, as H₂PO₄⁻", "note": "[Mg(H₂O)₆]²⁺ + H₂PO₄⁻ ⇌ [Mg(H₂PO₄)(H₂O)₅]⁺ + H₂O.", "ωB97M-V": 1.3, "PBE0-D3(BJ)": 2.1, "r²SCAN-D4": 0.9}, {"member": "silicate, as H₃SiO₄⁻", "note": "[Mg(H₂O)₆]²⁺ + H₃SiO₄⁻ ⇌ [Mg(H₃SiO₄)(H₂O)₅]⁺ + H₂O.", "ωB97M-V": 2.5, "PBE0-D3(BJ)": 1.8, "r²SCAN-D4": 1.1}], "agreement": {"margin": 0.5, "all methods": {"on_each_member's_sign": {"agree": 9, "disagree": 0, "too_close_to_tell": 1}, "on_each_pair's_order": {"agree": 40, "disagree": 0, "too_close_to_tell": 5}}, "PBE0-D3(BJ) against ωB97M-V": {"on_each_member's_sign": {"agree": 9, "disagree": 0, "too_close_to_tell": 1}, "on_each_pair's_order": {"agree": 40, "disagree": 0, "too_close_to_tell": 5}, "mean_difference": 0.08, "mean_absolute_difference_as_percent_of_the_mean_size": 15.2, "mean_absolute_difference_in_changes_between_members_as_percent_of_their_mean_size": 18.4}, "r²SCAN-D4 against ωB97M-V": {"on_each_member's_sign": {"agree": 9, "disagree": 0, "too_close_to_tell": 1}, "on_each_pair's_order": {"agree": 42, "disagree": 0, "too_close_to_tell": 3}, "mean_difference": -0.53, "mean_absolute_difference_as_percent_of_the_mean_size": 18.1, "mean_absolute_difference_in_changes_between_members_as_percent_of_their_mean_size": 14.3}}}, {"quantity": "log₁₀ K of binding, with no outer waters", "methods_and_checks": ["Single points in def2-TZVPD and SMD water, with any CCSD(T) in a local approximation (DLPNO) and near its basis limit, on B3LYP-D4's structures and vibrations of the lowest forms that a learned potential proposed, at 25 °C. Each species' form was chosen by ωB97M-V, allowing for outer waters, and so needn't be its lowest without them, or in another method. Against 553 binding constants that were measured, or follow from measured constants, ωB97M-V's values with no outer waters were 9.3 powers of ten off on average (185% of their mean size), with a mean error of +9.3. The other methods' average misses were: PBE0-D3(BJ) 10.0, r²SCAN-D4 10.1, LC-ωPBE-D3(BJ) 10.4, CCSD(T) 9.1 (on 188). Between like-charged cases that differ only in the ion or the ligand, the 2741 changes were off by 121% of their measured mean size, and 93% of the 1754 of a power of ten or more had the right sign. Within one oxidation state, the 2708 changes were off by 120% of their measured mean size, and 93% of the 1736 of a power of ten or more had the right sign. The check of ωB97M-V, whose marks were 2 powers of ten, 50% and 85%, was missed."], "members": [{"member": "acetate, as C₂H₃O₂⁻", "note": "[Mg(H₂O)₆]²⁺ + C₂H₃O₂⁻ ⇌ [Mg(C₂H₃O₂)(H₂O)₅]⁺ + H₂O.", "ωB97M-V": 6.2, "PBE0-D3(BJ)": 6.6, "r²SCAN-D4": 6.8, "LC-ωPBE-D3(BJ)": 6.2}, {"member": "acetylacetonate, as C₅H₇O₂⁻", "note": "[Mg(H₂O)₆]²⁺ + C₅H₇O₂⁻ ⇌ [Mg(C₅H₇O₂)(H₂O)₄]⁺ + 2 H₂O.", "ωB97M-V": 12.5, "PBE0-D3(BJ)": 12.3, "r²SCAN-D4": 11.9, "LC-ωPBE-D3(BJ)": 12.9}, {"member": "bromide, as Br⁻", "note": "[Mg(H₂O)₆]²⁺ + Br⁻ ⇌ [MgBr(H₂O)₅]⁺ + H₂O.", "ωB97M-V": 2.5, "PBE0-D3(BJ)": 2.9, "r²SCAN-D4": 2.5, "LC-ωPBE-D3(BJ)": 3.3}, {"member": "chloride, as Cl⁻", "note": "[Mg(H₂O)₆]²⁺ + Cl⁻ ⇌ [MgCl(H₂O)₅]⁺ + H₂O.", "ωB97M-V": 4.7, "PBE0-D3(BJ)": 5.0, "r²SCAN-D4": 4.9, "LC-ωPBE-D3(BJ)": 5.3}, {"member": "fluoride, as F⁻", "note": "[Mg(H₂O)₆]²⁺ + F⁻ ⇌ [MgF(H₂O)₅]⁺ + H₂O.", "ωB97M-V": 14.0, "PBE0-D3(BJ)": 13.7, "r²SCAN-D4": 14.8, "LC-ωPBE-D3(BJ)": 13.1}, {"member": "glycinate, as C₂H₄NO₂⁻", "note": "[Mg(H₂O)₆]²⁺ + C₂H₄NO₂⁻ ⇌ [Mg(C₂H₄NO₂)(H₂O)₄]⁺ + 2 H₂O.", "ωB97M-V": 8.7, "PBE0-D3(BJ)": 9.2, "r²SCAN-D4": 8.3, "LC-ωPBE-D3(BJ)": 9.9}, {"member": "nitrate, as NO₃⁻", "note": "[Mg(H₂O)₆]²⁺ + NO₃⁻ ⇌ [Mg(NO₃)(H₂O)₅]⁺ + H₂O.", "ωB97M-V": 0.5, "PBE0-D3(BJ)": 0.5, "r²SCAN-D4": 0.9, "LC-ωPBE-D3(BJ)": 0.1}, {"member": "peroxide, as HO₂⁻", "note": "[Mg(H₂O)₆]²⁺ + HO₂⁻ ⇌ [Mg(HO₂)(H₂O)₅]⁺ + H₂O.", "ωB97M-V": 7.2, "PBE0-D3(BJ)": 7.3, "r²SCAN-D4": 7.9, "LC-ωPBE-D3(BJ)": 6.8}, {"member": "phosphate, as H₂PO₄⁻", "note": "[Mg(H₂O)₆]²⁺ + H₂PO₄⁻ ⇌ [Mg(H₂PO₄)(H₂O)₅]⁺ + H₂O.", "ωB97M-V": 4.0, "PBE0-D3(BJ)": 4.4, "r²SCAN-D4": 4.4, "LC-ωPBE-D3(BJ)": 4.2}, {"member": "silicate, as H₃SiO₄⁻", "note": "[Mg(H₂O)₆]²⁺ + H₃SiO₄⁻ ⇌ [Mg(H₃SiO₄)(H₂O)₅]⁺ + H₂O.", "ωB97M-V": 7.8, "PBE0-D3(BJ)": 8.3, "r²SCAN-D4": 8.3, "LC-ωPBE-D3(BJ)": 8.0}], "agreement": {"margin": 0.5, "all methods": {"on_each_member's_sign": {"agree": 9, "disagree": 0, "too_close_to_tell": 1}, "on_each_pair's_order": {"agree": 40, "disagree": 0, "too_close_to_tell": 5}}, "PBE0-D3(BJ) against ωB97M-V": {"on_each_member's_sign": {"agree": 9, "disagree": 0, "too_close_to_tell": 1}, "on_each_pair's_order": {"agree": 45, "disagree": 0}, "mean_difference": 0.21, "mean_absolute_difference_as_percent_of_the_mean_size": 4.6, "mean_absolute_difference_in_changes_between_members_as_percent_of_their_mean_size": 6.7}, "r²SCAN-D4 against ωB97M-V": {"on_each_member's_sign": {"agree": 9, "disagree": 0, "too_close_to_tell": 1}, "on_each_pair's_order": {"agree": 41, "disagree": 0, "too_close_to_tell": 4}, "mean_difference": 0.26, "mean_absolute_difference_as_percent_of_the_mean_size": 6.8, "mean_absolute_difference_in_changes_between_members_as_percent_of_their_mean_size": 10.7}, "LC-ωPBE-D3(BJ) against ωB97M-V": {"on_each_member's_sign": {"agree": 9, "disagree": 0, "too_close_to_tell": 1}, "on_each_pair's_order": {"agree": 44, "disagree": 0, "too_close_to_tell": 1}, "mean_difference": 0.17, "mean_absolute_difference_as_percent_of_the_mean_size": 7.5, "mean_absolute_difference_in_changes_between_members_as_percent_of_their_mean_size": 14.9}}}, {"quantity": "the product's shortest bond from the centre to that ligand, in Å", "methods_and_checks": ["B3LYP-D4 in C-PCM water, with no outer waters. Each species' form was chosen by ωB97M-V, allowing for outer waters, and so needn't be its lowest without them, or in another method."], "members": [{"member": "acetate, as C₂H₃O₂⁻", "note": "In [Mg(C₂H₃O₂)(H₂O)₅]⁺.", "B3LYP-D4": 2.035}, {"member": "acetylacetonate, as C₅H₇O₂⁻", "note": "In [Mg(C₅H₇O₂)(H₂O)₄]⁺.", "B3LYP-D4": 2.014}, {"member": "bromide, as Br⁻", "note": "In [MgBr(H₂O)₅]⁺.", "B3LYP-D4": 2.629}, {"member": "chloride, as Cl⁻", "note": "In [MgCl(H₂O)₅]⁺.", "B3LYP-D4": 2.43}, {"member": "fluoride, as F⁻", "note": "In [MgF(H₂O)₅]⁺.", "B3LYP-D4": 1.891}, {"member": "glycinate, as C₂H₄NO₂⁻", "note": "In [Mg(C₂H₄NO₂)(H₂O)₄]⁺.", "B3LYP-D4": 2.036}, {"member": "nitrate, as NO₃⁻", "note": "In [Mg(NO₃)(H₂O)₅]⁺.", "B3LYP-D4": 2.116}, {"member": "peroxide, as HO₂⁻", "note": "In [Mg(HO₂)(H₂O)₅]⁺.", "B3LYP-D4": 2.02}, {"member": "phosphate, as H₂PO₄⁻", "note": "In [Mg(H₂PO₄)(H₂O)₅]⁺.", "B3LYP-D4": 2.032}, {"member": "silicate, as H₃SiO₄⁻", "note": "In [Mg(H₃SiO₄)(H₂O)₅]⁺.", "B3LYP-D4": 1.989}]}]}